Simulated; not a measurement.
{"formula": "Mn3Pt4Au", "space_group": "Pmmm", "property": "orbital make-up of the electronic states", "method": {"name": "r²SCAN, with Löwdin's projections of the states", "program": "our DFT code", "known_error": "In our tests on 61 crystals, our DFT code and VASP agreed within 0.05 eV on a centre and 1 point on a share nine times in ten, but another choice of orbitals often changes a share by 10 to 60% of itself, and typically moves a centre by 0.1 eV, or by 0.3 for an early metal's d and 0.7 for a metal's p."}, "notes": ["Our DFT code projects the states on free atoms' orbitals, made orthogonal by Löwdin's method, and our own script averages over energy, so counts and shares are approximate.", "A shell's centre is the mean energy of the middle 80% of its filled states, over all its element's atoms, and its marks are the means around their 10% and 90% points. Its count includes its share of the bonds, so a formally empty shell has one too.", "Energies are from the Fermi level, and states are counted down to −12 eV. A shell may have gaps between its marks, so its centre is a mean and needn't be a level. Weight in a distant band can pull a mark far out, and the centre too.", "Densities of states are of both spins, and are converged to about 5%, except beside narrow peaks and in dips. Those at the Fermi level are averaged over about 0.1 eV, so beside a steep edge they take in its tail.", "The rest of the states lies in shells that aren't named, such as most elements' outer s, or in no orbital, as between the atoms. Most metals' empty p shells aren't projected on, so their neighbours' counts and shares take in part of that weight.", "These states are calculated without spin–orbit coupling, which would split Au 5d and Pt 5d.", "The remaining notes are on the crystal's structure and ground state.", "r²SCAN can give a metal moments that are too large, or that the real one lacks, and can choose the wrong order.", "r²SCAN's large moments on Mn made several metals' volumes over 5% too large in our tests."], "structure": {"cell": {"a": 3.779, "b": 4.005, "c": 8.012}, "sites": [["Mn", "1a", 0, 0, 0], ["Mn", "2r", 0, 0.5, 0.2504], ["Pt", "1f", 0.5, 0.5, 0], ["Pt", "1h", 0.5, 0.5, 0.5], ["Pt", "2s", 0.5, 0, 0.2403], ["Au", "1c", 0, 0, 0.5]], "relaxed_in": "r²SCAN", "starting_structure": "a calculated one from the Alexandria database"}, "values": {"filled_shells": {"Mn 3d": {"electrons_per_atom": 5.5, "centre_eV": -3.22, "lower_mark_eV": -5.3, "upper_mark_eV": -1.3}, "Pt 5d": {"electrons_per_atom": 9.1, "centre_eV": -3.29, "lower_mark_eV": -5.7, "upper_mark_eV": -1.1}, "Au 5d": {"electrons_per_atom": 9.6, "centre_eV": -4.78, "lower_mark_eV": -6.4, "upper_mark_eV": -1.9}}, "states_at_the_fermi_level_per_eV_per_atom": 0.23, "mean_states_per_eV_per_atom_in_ranges_from_the_fermi_level": {"−1.5 to 0 eV": 0.79, "−0.3 to 0 eV": 0.32, "0 to 0.3 eV": 0.2, "0 to 1.5 eV": 0.31}, "shares_at_the_fermi_level_percent": {"Pt 5d": 50, "Mn 3d": 14, "Au 5d": 6, "the rest": 29}, "states_at_the_fermi_level_per_eV_per_atom_of_its_element": {"Mn 3d": 0.089, "Pt 5d": 0.23, "Au 5d": 0.11}}, "ground_state": {"method": "r²SCAN", "program": "our DFT code", "energy_above_hull_meV_per_atom": 10, "magnetic_order": "ferrimagnetic"}, "notes_on_the_results": {"notes": ["Within 1.5 eV of the Fermi level the density of states, per eV and atom and averaged over about 0.1 eV, is highest (1.20) at −0.80 eV. Within 1.5 eV of the Fermi level it is lowest (0.17) at +0.50 eV."]}, "run_times": {"this_property": ["Our DFT code, r²SCAN single point with density of states (8 atoms, 405 k-points, 2,176-point k-mesh for the density of states, spin-polarised): 56 s on 16 vCPUs (AMD EPYC)."]}}